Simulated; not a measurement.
{"formula": "Pt9AuGa2", "space_group": "P4/mmm", "property": "relaxed structure and formation energy", "method": {"name": "r²SCAN", "program": "our DFT code", "known_error": "On alloys and other crystals with few anions or none in our tests, it missed measured formation enthalpies by 0.05 eV per atom and volumes by 1.5% on average. Its competing phases and elements may have used any of our builds. Put on one zero, their energies agreed within 0.13 meV per atom in nine of ten, but about one magnetic run in fifty ended in another state."}, "notes": ["A learned potential took the relaxation's first steps, and DFT finished it. No distortion of lower symmetry was looked for, except any that an order of spins or orbitals brings, so the crystal may be unstable against one.", "The values with spin–orbit coupling rest on a further run, with no atom moved. All the others leave it out. In our tests on six compounds, our DFT code and VASP differed by 0.01 eV per atom on average in the coupling's effect on the formation energy.", "The hull is built from a list of measured and predicted phases of these elements, in the same method. Most of those were relaxed by a learned potential and then loosely by DFT, which in a few left the potential's cell as it was.", "In our tests the cohesive energies of 22 transition metals missed by 0.4 eV per atom on average, and a compound carries its elements' errors in proportion.", "The states at the Fermi level are averaged over about 0.1 eV.", "A label such as Pt1 counts that element's sites, in the structure's order.", "The formation energy is relative to fcc Pt, fcc Au and α-Ga.", "Our list of phases has no other structure of this formula, so none was compared."], "values": {"formation_energy_eV_per_atom": -0.271, "energy_above_hull_meV_per_atom": 49, "cohesive_energy_eV_per_atom": 5.29, "band_gap_eV": 0.0, "states_at_fermi_level_per_eV_per_atom": 0.96, "unenhanced_sommerfeld_coefficient_mJ_per_K2_per_mol_of_atoms": 2.26, "density_g_per_cm3": 19.01, "volume_Å3_per_atom": 15.23, "magnetic_order": "none", "formation_energy_with_spin_orbit_eV_per_atom": -0.249, "band_gap_with_spin_orbit_eV": 0.0, "states_at_fermi_level_with_spin_orbit_per_eV_per_atom": 0.96, "dimensions_of_bonding": 3, "is_polar": false, "nearest_neighbours_Å": {"Pt–Ga": 2.7, "Pt–Pt": 2.74, "Pt–Au": 2.78}, "neighbours": {"Pt1": "4 Au at 2.78 Å and 8 Pt at 2.86 Å [cuboctahedron]", "Pt2": "8 Pt (4 at 2.74 and 4 at 2.78 Å) and 4 Ga at 2.81 Å [cuboctahedron]", "Pt3": "8 Pt (4 at 2.74 and 4 at 2.76 Å) and 4 Ga at 2.78 Å [cuboctahedron]", "Pt4": "2 Ga at 2.70 Å, 8 Pt (2 at 2.76, 4 at 2.78 and 2 at 2.86 Å) and 2 Au at 2.86 Å [cuboctahedron]", "Au": "12 Pt (4 at 2.78 and 8 at 2.86 Å) [cuboctahedron]", "Ga": "12 Pt (4 at 2.70, 4 at 2.78 and 4 at 2.81 Å) [cuboctahedron]"}, "shortest_distances_of_other_pairs_Å": {"Au–Au": 3.93, "Ga–Ga": 3.93, "Au–Ga": 3.93}, "lowest_mixture_of_other_formulas": [{"formula": "Pt3Ga", "space_group": "P4/mbm", "share_of_atoms": 0.667, "formation_energy_eV_per_atom": -0.48, "structure_is_from": "the Materials Project"}, {"formula": "Pt", "share_of_atoms": 0.25}, {"formula": "Au", "share_of_atoms": 0.083}], "energy_above_that_mixture_meV_per_atom": 49}, "structure": {"cell": {"a": 3.925, "c": 11.864}, "sites": [["Pt", "1a", 0, 0, 0], ["Pt", "2e", 0, 0.5, 0.5], ["Pt", "2g", 0, 0, 0.3387], ["Pt", "4i", 0, 0.5, 0.1753], ["Au", "1c", 0.5, 0.5, 0], ["Ga", "2h", 0.5, 0.5, 0.331]], "relaxed_in": "r²SCAN", "before_relaxation": {"source": "a calculated one from the Alexandria database", "space_group": "P4/mmm", "cell": {"a": 3.967, "c": 11.937}, "sites": [["Pt", "1a", 0, 0, 0], ["Pt", "2e", 0, 0.5, 0.5], ["Pt", "2g", 0, 0, 0.3385], ["Pt", "4i", 0, 0.5, 0.1751], ["Au", "1c", 0.5, 0.5, 0], ["Ga", "2h", 0.5, 0.5, 0.3323]]}}, "notes_on_the_results": {"notes": ["No lower state came from starting with parallel or opposed spins."]}, "run_times": {"relaxation_and_ground_state": ["The learned potential PET-MAD, first guess at the structure, which DFT may not use (12 atoms): 11 s on 4 vCPUs (Intel Xeon).", "Our DFT code, r²SCAN single point, 12 runs (12 atoms): from 18 s (243 k-points, light settings) to 34 s (486 k-points) on 4 vCPUs (Intel Xeon), summing to 5.9 min.", "Our DFT code, r²SCAN single point, 2 runs (12 atoms, 243 k-points, spin-polarised, light settings): 14 to 24 s each on 16 vCPUs (Intel Xeon).", "Our DFT code, r²SCAN relaxation, 2 runs (12 atoms): 13 s (196 k-points, 5 steps) and 17 s (486 k-points, 4 steps) on 16 vCPUs (Intel Xeon).", "Our DFT code, r²SCAN single point with band energies (12 atoms, 256 k-points, bands at 126 k-points): 13 s on 16 vCPUs (Intel Xeon).", "Our DFT code, r²SCAN single point with density of states (12 atoms, 128 k-points, 1,024-point k-mesh for the density of states): 12 s on 16 vCPUs (Intel Xeon).", "Our DFT code, r²SCAN+SOC single point with density of states (12 atoms, 128 k-points, 1,024-point k-mesh for the density of states): 60 s on 16 vCPUs (Intel Xeon).", "Together these used 65 vCPU-minutes."]}}